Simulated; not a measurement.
{"formula": "MgAg14Ge", "space_group": "Amm2", "property": "orbital make-up of the electronic states", "method": {"name": "r²SCAN, with Löwdin's projections of the states", "program": "our DFT code", "known_error": "In our tests on 61 crystals, our DFT code and VASP agreed within 0.05 eV on a centre and 1 point on a share nine times in ten, but another choice of orbitals often changes a share by 10 to 60% of itself, and typically moves a centre by 0.1 eV, or by 0.3 for an early metal's d and 0.7 for a metal's p."}, "notes": ["Our DFT code projects the states on free atoms' orbitals, made orthogonal by Löwdin's method, and our own script averages over energy, so counts and shares are approximate.", "A shell's centre is the mean energy of the middle 80% of its filled states, over all its element's atoms, and its marks are the means around their 10% and 90% points. Its count includes its share of the bonds, so a formally empty shell has one too.", "Energies are from the Fermi level, and states are counted down to −12 eV, or −17 for Ge 4s and Ge 4p. A shell may have gaps between its marks, so its centre is a mean and needn't be a level. Weight in a distant band can pull a mark far out, and the centre too.", "Densities of states are of both spins, and are converged to about 5%, except beside narrow peaks and in dips. Those at the Fermi level are averaged over about 0.1 eV, so beside a steep edge they take in its tail."], "caution": "Some of these results are doubtful; see the notes after them.", "values": {"filled_shells": {"Ag 4d": {"electrons_per_atom": 9.9, "centre_eV": -4.82, "lower_mark_eV": -6.2, "upper_mark_eV": -3.5}, "Ge 4s": {"electrons_per_atom": 1.8, "centre_eV": -8.3, "lower_mark_eV": -10.0, "upper_mark_eV": -2.1}, "Ge 4p": {"electrons_per_atom": 3.4, "centre_eV": -3.25, "lower_mark_eV": -6.4, "upper_mark_eV": -0.5}}, "states_at_the_fermi_level_per_eV_per_atom": 0.28, "mean_states_per_eV_per_atom_in_ranges_from_the_fermi_level": {"−1.5 to 0 eV": 0.27, "−0.3 to 0 eV": 0.33, "0 to 0.3 eV": 0.24, "0 to 1.5 eV": 0.26}, "shares_at_the_fermi_level_percent": {"Ge 4p": 13, "Ag 4d": 13, "Ge 4s": 2, "the rest": 72}, "states_at_the_fermi_level_per_eV_per_atom_of_its_element": {"Ag 4d": 0.041, "Ge 4s": 0.083, "Ge 4p": 0.6}}, "structure": {"cell": {"a": 9.479, "b": 5.813, "c": 10.084}, "sites": [["Mg", "2a", 0, 0, 0], ["Ag", "2b", 0.5, 0, 0.1672], ["Ag", "2b", 0.5, 0, 0.6661], ["Ag", "4c", 0.2495, 0, 0.3335], ["Ag", "4c", 0.2517, 0, 0.8333], ["Ag", "4d", 0, 0.2494, 0.7513], ["Ag", "4e", 0.5, 0.2495, 0.4169], ["Ag", "8f", 0.2498, 0.2487, 0.0832], ["Ge", "2a", 0, 0, 0.5042]], "relaxed_in": "r²SCAN", "starting_structure": "a calculated one from the Alexandria database"}, "ground_state": {"method": "r²SCAN", "program": "our DFT code", "energy_above_hull_meV_per_atom": 35, "magnetic_order": "none"}, "notes_on_the_results": {"notes": ["Within 1.5 eV of the Fermi level the density of states, per eV and atom and averaged over about 0.1 eV, is highest (0.33) at −0.15 eV. Within 1.5 eV of the Fermi level it is lowest (0.21) at −0.95 eV.", "The rest of the states lies in shells that aren't named, such as most elements' outer s, or in no orbital, as between the atoms. At the Fermi level it is so large that the named shells are a poor description. Most metals' empty p shells aren't projected on, so their neighbours' counts and shares take in part of that weight."]}, "run_times": {"this_property": ["Our DFT code, r²SCAN single point with density of states (16 atoms, 196 k-points, 1,183-point k-mesh for the density of states): 3.3 min on 16 vCPUs (Intel Xeon)."]}}